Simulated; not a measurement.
{"formula": "Cs3Rb2ReO6", "space_group": "C2/m", "property": "spin–orbit splittings at the band edges", "method": {"name": "r²SCAN with spin–orbit coupling", "program": "dft", "known_error": "In our tests on 11 semiconductors with no atom heavier than tellurium, r²SCAN's split-off energies were typically 5% under the measured ones (in Carrier and Wei, arXiv:cond-mat/0403409), while its gaps are usually too narrow, and its spin splittings have had only one test against measurement (Sakano et al., arXiv:1205.3005)."}, "notes": ["The bands, and so the gap, were made self-consistent with spin–orbit coupling, with no atom moved.", "The crystal has an inversion, which with time reversal keeps every level twofold, so no band's spins are split.", "Coordinates of k are in the reciprocal axes of the conventional cell.", "The remaining notes are on the crystal's structure and ground state.", "The gap in r²SCAN is typically 20 to 30% too narrow, by our tests."], "structure": {"cell": {"a": 6.706, "b": 11.617, "c": 6.676, "beta": 108.83}, "sites": [["Cs", "2a", 0, 0, 0], ["Cs", "4g", 0, 0.3321, 0], ["Rb", "4h", 0, 0.1667, 0.5], ["Re", "2d", 0, 0.5, 0.5], ["O", "4i", 0.3284, 0, 0.6792], ["O", "8j", 0.1734, 0.3846, 0.671]], "relaxed_in": "r²SCAN", "starting_structure": "a calculated one from the Open Quantum Materials Database"}, "values": {"r²SCAN_gap_without_the_coupling_eV": 2.66, "r²SCAN_gap_with_the_coupling_eV": 2.62, "valence_top_at": "near k = (0.17, 0, 0.29)", "conduction_bottom_at": "zone-boundary point k = (0, 1, 0)", "valence_spin_splitting_meV": 0, "valence_spin_splitting_coefficient_α_eV_Å": 0, "conduction_spin_splitting_meV": 0, "conduction_spin_splitting_coefficient_α_eV_Å": 0}, "ground_state": {"method": "r²SCAN", "program": "dft", "energy_above_hull_meV_per_atom": 0, "magnetic_order": "none"}, "notes_on_the_results": {"notes": ["Without the coupling, neither edge is a threefold level that lies clear of the other bands, so no split-off energy is given."]}, "run_times": {"this_property": ["r²SCAN+SOC single point with band energies (12 atoms, 36 k-points, with a search for the band edges over many further k-points): 15 s on 16 vCPUs (Intel Xeon)."]}}